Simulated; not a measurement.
{"formula": "HfTiNi2", "space_group": "P2_1/m", "property": "optical response and colour of a metal", "method": {"name": "r²SCAN", "program": "dft", "known_error": "In our tests on 21 metals, its reflectance near 633 nm missed the measured one by 4 percentage points in the median, but by 19 to 28 in copper, TiN and AuAl₂, and in an earlier test by 38 in VN."}, "notes": ["The spectrum is that of independent particles, without local fields or spin–orbit coupling. The free electrons' damping isn't calculated, but taken as 0.1 eV. The transitions between bands are smeared by 0.1 eV, and their lifetimes, which would smooth peaks and dips, are left out.", "A reflectance is a flat surface's at normal incidence, and the colour is that of its mirror reflection in daylight. They and ε are means over polarisations. The film is free-standing and has that mean ε, and the sunlight is AM1.5G. The sphere is far smaller than the wavelength, and a value for a range is a mean over photon energy.", "The lowest plasmon is taken as the first energy at which ε₁ rises through zero with an ε₂ under 2, or under 5 if that zero is sharp. The strongest peak of energy loss can lie far higher. Over 8 eV ε₁ often grazes zero, so the plasmon can be many eV wide, and another zero could have counted. Its energy hasn't been tested against measurement."], "values": {"unscreened_plasma_energy_of_free_electrons_eV": 3.31, "least_unscreened_plasma_energy_over_polarisations_eV": 2.98, "polarisation_of_plasmon_and_onset": "in the direction in which the crystal conducts best", "lowest_plasmon_eV": 15.44, "interband_onset_eV": null, "reflectance_percent": {"450 nm": 51, "550 nm": 53, "633 nm": 55, "650 nm": 56}, "permittivity_at_633_nm": {"ε1": 1.1, "ε2": 21}, "interband_ε2": {"0.5 eV": 55, "0.75 eV": 56, "1 eV": 43, "1.25 eV": 35, "1.5 eV": 27, "2 eV": 21, "3 eV": 17, "5 eV": 9.2}, "colour_CIELAB": {"L*": 78, "a*": 0, "b*": 2, "C*": 2}, "sunlight_absorbed_by_an_opaque_piece_percent": 42, "daylight_through_a_10_nm_film_percent": 21, "width_of_hyperbolic_range_eV": 0.0, "absorption_of_a_small_sphere_in_water_um2_per_um3": {"400 to 700 nm": 13, "700 to 1350 nm": 4.6}, "mean_interband_ε2_from_800_to_2500_nm": 43}, "structure": {"cell": {"a": 5.142, "b": 4.001, "c": 6.184, "beta": 111.92}, "sites": [["Hf", "2e", 0.2199, 0.25, 0.4179], ["Ti", "2e", 0.2198, 0.25, 0.9202], ["Ni", "2e", 0.6636, 0.25, 0.2756], ["Ni", "2e", 0.6744, 0.25, 0.8239]], "relaxed_in": "r²SCAN", "starting_structure": "a calculated one from the Alexandria database"}, "ground_state": {"method": "r²SCAN", "program": "dft", "energy_above_hull_meV_per_atom": 1, "magnetic_order": "none"}, "notes_on_the_results": {"notes": ["The free electrons' plasma energy is 3.31 eV (3.8 at 7° from c, 3.1 along b and 3.0 nearly perpendicular to the bc plane). The plasmon is given for light polarised in the direction in which the crystal conducts best. That polarisation's ε₁ first rises through zero at 2.21 eV, but with an ε₂ of 16 that is too damped to count as a plasmon. The lowest zero that is sharp, or has little loss, is the plasmon at 15.44 eV.", "For light polarised in the direction in which the crystal conducts best, the ε₂ of the transitions between bands is already over 1 at 0.3 eV, the lowest energy that is looked at, so no onset is given. A clear window, in which it stays under 1 just above the plasmon, is looked for only where the plasmon lies under 5 eV.", "At 633 nm, by axis, ε is −5.7 + 19i at 4° from c, 4.4 + 23i nearly perpendicular to the bc plane and 4.7 + 21i along b. Depending on the polarisation, the reflectance runs from 52 to 59%, a contrast of 7 points.", "The absorption of a small sphere of it in water has no strong, clear peak between 0.5 and 5 eV, but rises to 58 μm² per μm³ by 5 eV. The sphere's plasmon needs ε₁ near −3.5 and a small ε₂.", "From 0.44 eV to 3.51 eV, ε₁ is negative for one polarisation and positive for another. But to count as hyperbolic it has to be larger in size than ε₂ in both, and no such range is 0.05 eV wide. Within that stretch it comes nearest at 1.66 eV, where ε is −8.5 + 29i along c and 6.7 + 23i along b."]}, "run_times": {"this_property": ["r²SCAN single point with independent-particle optics (8 atoms, 490 k-points, 245-point k-mesh for the optics, 152 bands, k·p interpolation between the k-points): 2.4 min on 4 vCPUs (AMD EPYC)."]}}